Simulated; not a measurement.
{"formula": "Sr2Eu2P2O", "space_group": "I4/mmm", "property": "Mössbauer parameters", "of": {"nucleus": "151Eu"}, "method": {"name": "r²SCAN+rVV10", "program": "dft", "known_error": "In our tests its isomer shifts missed 26 measured ones by 1.3 mm/s on average, of a range of 14."}, "notes": ["The parameters are for atoms at rest. Velocities are for the γ ray of 21.54 keV. The coupling is eQVzz, for the ground level's tabulated quadrupole moment Q of +903 mb (Stone, IAEA, INDC(NDS)-0833, 2021).", "The isomer shift is against EuF₃, from the density at the nucleus by a straight line that is fitted to the measured shifts of 26 sites. It spreads the shifts of Eu(II) about half as widely again as they are measured. For Eu(III) it has held only in oxides and a fluoride. Beside Cl and Br, r²SCAN left that ion partly divalent, and its shift 4 mm/s too low. We haven't compared this nucleus's calculated couplings with measured ones.", "Spin–orbit coupling is left out, which can move the gradients at and beside Eu. In our tests it moved some heavy elements' by next to nothing, and Bi's in Bi₂Se₃ by over half.", "The gradients are those of the magnetic state, whose order, uneven filling of the orbitals or slight distortion can give a site a gradient or an asymmetry that the structure's symmetry forbids.", "In a metal, Eu that is really trivalent or of intermediate valence can come out too nearly divalent, with a shift that is several mm/s too low.", "The remaining notes are on the crystal's structure and ground state.", "r²SCAN can make the volume of a compound of divalent Eu 5% too small."], "caution": "The crystal's structure or ground state is in some doubt; see the notes after the results.", "values": {"sites": {"Eu": {"isomer_shift_mm_per_s": -8.2, "quadrupole_coupling_mm_per_s": -35.09, "Vzz_1e21_V_per_m2": -27.9, "asymmetry": 0.04, "Vzz_axis": "at right angles to c (towards a neighbouring O)"}}}, "structure": {"cell": {"a": 4.711, "c": 15.777}, "sites": [["Sr", "4e", 0, 0, 0.1745], ["Eu", "4c", 0, 0.5, 0], ["P", "4e", 0, 0, 0.3682], ["O", "2a", 0, 0, 0]], "relaxed_in": "r²SCAN+rVV10", "starting_structure": "a guess, made by putting other elements into another crystal's structure, and relaxing or resizing it with learned potentials"}, "ground_state": {"method": "r²SCAN+rVV10", "program": "dft", "energy_above_hull_meV_per_atom": 0, "magnetic_order": "ferromagnetic", "kind_of_order_is_decided_in_this_method": false}, "notes_on_the_results": {"notes": ["No hyperfine field is given, since in our tests at Eu and Gd its contact part was 3 to 8 times the whole measured field.", "The remaining notes are on the crystal's structure and ground state.", "The magnetic order is undecided, since the lowest states are too close to rank with confidence.", "r²SCAN puts europium's filled 4f states too high, which often closes a gap, and then makes its magnetic order unreliable. In that functional the crystal's electrons nearly fill whole bands, so the real one may well be a semiconductor.", "r²SCAN+rVV10 can choose the wrong magnetic order in a metal."]}, "run_times": {"this_property": ["r²SCAN+rVV10 single point with electric field gradients, 2 runs (7 atoms, spin-polarised): 50 s (1,125 k-points) and 57 s (2,352 k-points) on 16 vCPUs (Intel Xeon)."]}}